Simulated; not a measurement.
{"formula": "K2Pd3Se4", "space_group": "Fddd", "property": "infrared spectrum", "method": {"name": "r²SCAN+rVV10, from the harmonic vibrations at Γ and the Born charges, with the response to a field in r²SCAN", "program": "dft", "known_error": "In our tests of r²SCAN on 200 measured infrared and Raman lines of 41 crystals, half of the frequencies were within 1.6% and nine in ten within 7%, soft ones worst, but no intensity was compared with a measurement."}, "notes": ["By symmetry, the optical modes are 5Ag + 6B1g + 8B2g + 8B3g, seen in Raman spectra alone; 5B1u + 7B2u + 7B3u, seen in infrared spectra alone; and 5Au, seen in neither.", "Only a few kinds of bond are examined in naming a mode's motion, so it may also stretch others.", "The lines are at their harmonic, transverse frequencies. Stability away from Γ wasn't calculated. Intensities are areas, averaged over directions and for a mole of the formula as it's written. A relative one has the largest as 100, and is null where symmetry forbids the line. Brackets give the direction of the field that is absorbed. Only the main shares of the kinetic energy are given."], "caution": "Some of these results are doubtful; see the notes after them.", "values": {"infrared_active_lines": 19, "strongest_line_cm-1": 87, "its_intensity_km_per_mol": 118, "total_intensity_km_per_mol": 515, "highest_polar_longitudinal_frequency_cm-1": 255, "lines": [{"frequency_cm-1": 22, "symmetry": "B2g", "relative_intensity": null, "raman_active": true, "kinetic_energy": "Pd 49%, Se 46%"}, {"frequency_cm-1": 28, "symmetry": "B3g", "relative_intensity": null, "raman_active": true, "kinetic_energy": "Pd 49%, Se 45%"}, {"frequency_cm-1": 40, "symmetry": "B1g", "relative_intensity": null, "raman_active": true, "kinetic_energy": "Pd 54%, Se 46%"}, {"frequency_cm-1": 74, "symmetry": "B3u (∥ a)", "relative_intensity": 1, "raman_active": false, "kinetic_energy": "Pd 70%, K 29%"}, {"frequency_cm-1": 75, "symmetry": "B3g", "relative_intensity": null, "raman_active": true, "kinetic_energy": "Pd 99%"}, {"frequency_cm-1": 75, "symmetry": "B3u (∥ a)", "relative_intensity": 0, "raman_active": false, "kinetic_energy": "K 69%, Pd 30%"}, {"frequency_cm-1": 77, "symmetry": "B2g", "relative_intensity": null, "raman_active": true, "kinetic_energy": "K 96%"}, {"frequency_cm-1": 77, "symmetry": "B2u (∥ b)", "relative_intensity": 5, "raman_active": false, "kinetic_energy": "K 97%"}, {"frequency_cm-1": 79, "symmetry": "B3g", "relative_intensity": null, "raman_active": true, "kinetic_energy": "K 92%"}, {"frequency_cm-1": 84, "symmetry": "B2u (∥ b)", "relative_intensity": 87, "raman_active": false, "kinetic_energy": "K 86%"}, {"frequency_cm-1": 86, "symmetry": "B1u (∥ c)", "relative_intensity": 52, "raman_active": false, "kinetic_energy": "K 61%, Se 26%"}, {"frequency_cm-1": 87, "symmetry": "B3u (∥ a)", "relative_intensity": 100, "raman_active": false, "kinetic_energy": "K 86%"}, {"frequency_cm-1": 88, "symmetry": "Au", "relative_intensity": null, "raman_active": false, "kinetic_energy": "Se 66%, Pd 30%"}, {"frequency_cm-1": 91, "symmetry": "B1g", "relative_intensity": null, "raman_active": true, "kinetic_energy": "Se 54%, Pd 27%, K 19%"}, {"frequency_cm-1": 94, "symmetry": "Ag", "relative_intensity": null, "raman_active": true, "kinetic_energy": "Se 63%, Pd 33%"}, {"frequency_cm-1": 95, "symmetry": "B3g", "relative_intensity": null, "raman_active": true, "kinetic_energy": "K 95%"}, {"frequency_cm-1": 96, "symmetry": "B1u (∥ c)", "relative_intensity": 24, "raman_active": false, "kinetic_energy": "Se 47%, K 28%, Pd 25%"}, {"frequency_cm-1": 97, "symmetry": "B2g", "relative_intensity": null, "raman_active": true, "kinetic_energy": "K 89%"}, {"frequency_cm-1": 98, "symmetry": "B1g", "relative_intensity": null, "raman_active": true, "kinetic_energy": "K 80%"}, {"frequency_cm-1": 113, "symmetry": "B2u (∥ b)", "relative_intensity": 2, "raman_active": false, "kinetic_energy": "Pd 81%, Se 16%"}, {"frequency_cm-1": 114, "symmetry": "B3u (∥ a)", "relative_intensity": 1, "raman_active": false, "kinetic_energy": "Pd 81%, Se 16%"}, {"frequency_cm-1": 114, "symmetry": "B2g", "relative_intensity": null, "raman_active": true, "kinetic_energy": "Pd 78%"}, {"frequency_cm-1": 115, "symmetry": "B3g", "relative_intensity": null, "raman_active": true, "kinetic_energy": "Pd 79%, Se 17%"}, {"frequency_cm-1": 119, "symmetry": "Ag", "relative_intensity": null, "raman_active": true, "kinetic_energy": "K 95%"}, {"frequency_cm-1": 120, "symmetry": "Au", "relative_intensity": null, "raman_active": false, "kinetic_energy": "K 94%"}, {"frequency_cm-1": 125, "symmetry": "B2u (∥ b)", "relative_intensity": 1, "raman_active": false, "kinetic_energy": "Se 73%, Pd 26%"}, {"frequency_cm-1": 128, "symmetry": "B2g", "relative_intensity": null, "raman_active": true, "kinetic_energy": "Se 73%, Pd 26%"}, {"frequency_cm-1": 144, "symmetry": "B3u (∥ a)", "relative_intensity": 0, "raman_active": false, "kinetic_energy": "Se 98%"}, {"frequency_cm-1": 145, "symmetry": "B3g", "relative_intensity": null, "raman_active": true, "kinetic_energy": "Se 98%"}, {"frequency_cm-1": 146, "symmetry": "B2u (∥ b)", "relative_intensity": 0, "raman_active": false, "kinetic_energy": "Se 97%"}, {"frequency_cm-1": 147, "symmetry": "B2g", "relative_intensity": null, "raman_active": true, "kinetic_energy": "Se 97%"}, {"frequency_cm-1": 169, "symmetry": "Ag", "relative_intensity": null, "raman_active": true, "kinetic_energy": "Se 98%"}, {"frequency_cm-1": 169, "symmetry": "Au", "relative_intensity": null, "raman_active": false, "kinetic_energy": "Se 98%"}, {"frequency_cm-1": 171, "symmetry": "B1u (∥ c)", "relative_intensity": 8, "raman_active": false, "kinetic_energy": "Se 98%"}, {"frequency_cm-1": 172, "symmetry": "B1g", "relative_intensity": null, "raman_active": true, "kinetic_energy": "Se 97%"}, {"frequency_cm-1": 183, "symmetry": "B3u (∥ a)", "relative_intensity": 5, "raman_active": false, "kinetic_energy": "Se 99%", "motion": "stretches Pd–Se"}, {"frequency_cm-1": 185, "symmetry": "B3g", "relative_intensity": null, "raman_active": true, "kinetic_energy": "Se 99%", "motion": "stretches Pd–Se"}, {"frequency_cm-1": 196, "symmetry": "B1u (∥ c)", "relative_intensity": 2, "raman_active": false, "kinetic_energy": "Pd 65%, Se 35%", "motion": "stretches Pd–Se"}, {"frequency_cm-1": 196, "symmetry": "B1g", "relative_intensity": null, "raman_active": true, "kinetic_energy": "Pd 64%, Se 36%", "motion": "stretches Pd–Se"}, {"frequency_cm-1": 198, "symmetry": "Au", "relative_intensity": null, "raman_active": false, "kinetic_energy": "Pd 60%, Se 40%", "motion": "stretches Pd–Se"}, {"frequency_cm-1": 200, "symmetry": "Ag", "relative_intensity": null, "raman_active": true, "kinetic_energy": "Pd 58%, Se 42%", "motion": "stretches Pd–Se"}, {"frequency_cm-1": 218, "symmetry": "B1u (∥ c)", "relative_intensity": 73, "raman_active": false, "kinetic_energy": "Se 50%, Pd 50%", "motion": "stretches Pd–Se"}, {"frequency_cm-1": 218, "symmetry": "Au", "relative_intensity": null, "raman_active": false, "kinetic_energy": "Se 93%", "motion": "stretches Pd–Se"}, {"frequency_cm-1": 221, "symmetry": "Ag", "relative_intensity": null, "raman_active": true, "kinetic_energy": "Se 94%", "motion": "stretches Pd–Se"}, {"frequency_cm-1": 227, "symmetry": "B1g", "relative_intensity": null, "raman_active": true, "kinetic_energy": "Se 54%, Pd 46%", "motion": "stretches Pd–Se"}, {"frequency_cm-1": 234, "symmetry": "B2u (∥ b)", "relative_intensity": 35, "raman_active": false, "kinetic_energy": "Pd 69%, Se 31%", "motion": "stretches Pd–Se"}, {"frequency_cm-1": 234, "symmetry": "B3u (∥ a)", "relative_intensity": 39, "raman_active": false, "kinetic_energy": "Pd 69%, Se 31%", "motion": "stretches Pd–Se"}, {"frequency_cm-1": 236, "symmetry": "B2g", "relative_intensity": null, "raman_active": true, "kinetic_energy": "Pd 68%, Se 32%", "motion": "stretches Pd–Se"}, {"frequency_cm-1": 237, "symmetry": "B3g", "relative_intensity": null, "raman_active": true, "kinetic_energy": "Pd 67%, Se 33%", "motion": "stretches Pd–Se"}, {"frequency_cm-1": 255, "symmetry": "B2u (∥ b)", "relative_intensity": 0, "raman_active": false, "kinetic_energy": "Pd 74%, Se 26%", "motion": "stretches Pd–Se"}, {"frequency_cm-1": 257, "symmetry": "B2g", "relative_intensity": null, "raman_active": true, "kinetic_energy": "Pd 73%, Se 27%", "motion": "stretches Pd–Se"}]}, "structure": {"origin_choice": 2, "cell": {"a": 6.32, "b": 10.888, "c": 25.973}, "sites": [["K", "16g", 0.125, 0.125, 0.5513], ["Pd", "8a", 0.125, 0.125, 0.125], ["Pd", "16g", 0.125, 0.125, 0.3741], ["Se", "32h", 0.1189, 0.2922, 0.0609]], "relaxed_in": "r²SCAN+rVV10", "starting_structure": "a calculated one from the Materials Project"}, "ground_state": {"method": "r²SCAN+rVV10", "program": "dft", "energy_above_hull_meV_per_atom": 0, "magnetic_order": "none"}, "notes_on_the_results": {"notes": ["The second strongest line, at 84 cm⁻¹, is 87% as strong as the strongest, so a small error could make them change places.", "The Born charges, as means over directions and each element's atoms, are 1.41 for K, 0.44 for Pd and −1.04 for Se. A line's dipole needn't follow from the mean Born charges, since their principal values run from −0.48 to 0.91 for Pd and from −1.40 to −0.81 for Se.", "The remaining notes are on the crystal's structure and ground state.", "An estimate puts this formula's other structure higher. It rests on a stored DFT result in the DFT code's r²SCAN, shifted by a fit to the scale of the DFT code's r²SCAN+rVV10. Only the shift depends on a structure that a learned potential relaxed.", "At its size, the gap in r²SCAN+rVV10 is typically 20 to 40% too narrow, by our tests, and can be under half the real one."]}, "run_times": {"this_property": ["r²SCAN+rVV10 finite-difference Γ-point phonons with their ground state (18 atoms, 75 k-points): 13 s on one H100 GPU.", "r²SCAN DFPT permittivity and Born charges with their ground state (18 atoms, 75 k-points, further k-points of its own for the field's response): 55 s on 16 vCPUs (Intel Xeon).", "Together these used 15 vCPU-minutes and 13 s of an H100."]}}